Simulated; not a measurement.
{"material": "amorphous SiO₂/largely crystalline HfO₂ with an oxide layer of 50% Ga and 50% Li", "family": "dipole layers between amorphous silica and largely crystalline hafnia", "design": {"dopant": "Li", "codopant": "Ga", "share": 50}, "added_cations_1e14_per_cm2": {"Ga": 3.63, "Li": 3.63}, "method": "Learned potentials made this structure. NEP89 quenched the two films, and PET-MAD relaxed them, and then, with every mass set to 25 u, melted the middle of the stack at 5000 K, held it at 3200 K for 4.5 ps, cooled it to 1400 K in 9 ps and then to 100 K, and relaxed it. r²SCAN at 500 eV (PAW, Γ point, dipole correction) then relaxed it for up to 12 steps, towards 0.12 eV/Å. Atoms tagged 0 stayed where the potentials put them, and those tagged 2 moved as one body. The undoped stacks' and crystalline oxides' values were calculated beforehand in the DFT code, with the same PAW files. A threshold shift is the vacuum step of a blank, which is the same stack with a layer of HfO₂, less this stack's.", "check_against_measurements": "This method missed its check: for six elements, differences between mean shifts were 0.32 V off, where 0.25 was allowed and predicting no change gives 0.44. That supports a large change's direction, and not its size. The other quantities are unchecked. No measured shift was compared for Ga. No measured shift was compared for Li.", "limits": "There is no silicon channel, gate metal or fixed charge, and the layer was put at the interface by hand. The potentials have no explicit long-range electrostatics. PET-MAD's energies favour large dipoles more than r²SCAN's do, so it probably exaggerates differences between layers. The slab's free faces can set its gap. The melt's height is fixed by an assumed volume for each oxide, which the added thickness mostly repeats.", "note": "This is one small glass. Its step scatters from glass to glass by 0.6 to 1.2 V, depending on the layer, so only the mean of many is a prediction. A state's shares are as the DFT code divides it among the atoms, and another division would give other shares.", "zero_of_the_shifts": "The blank only adds HfO₂ to HfO₂, which should shift nothing, yet its vacuum step lies 0.26 ± 0.05 V from that of the stack with no layer, for an unknown cause. So the zero of these shifts is unsure by about that much, and those from the blank were mostly more negative than the measured ones.", "threshold_shift_of_all_cells_V": {"mean": -0.603, "standard_error": 0.082, "cells": 127, "mean_from_the_stack_with_no_layer": -0.336}, "r2SCAN": {"vacuum_step_hafnia_less_silica_eV": -0.891, "slab_gap_eV": 4.188, "highest_filled_state_shares": {"Si": 0.0, "O": 0.95, "Hf": 0.04, "Li": 0.0, "Ga": 0.01}, "lowest_empty_state_shares": {"Si": 0.03, "O": 0.51, "Hf": 0.28, "Li": 0.04, "Ga": 0.14}, "threshold_shift_V": -0.357, "largest_force_left_eV_per_angstrom": 0.086, "dopants": {"Ga": {"effective_coordination_number": 4.28, "oxygen_bond_angstrom": 1.882, "share_of_its_oxygens_on_Si": 0.44, "share_of_its_oxygens_on_Hf": 0.62}, "Li": {"effective_coordination_number": 2.92, "oxygen_bond_angstrom": 1.961, "share_of_its_oxygens_on_Si": 0.23, "share_of_its_oxygens_on_Hf": 0.77}}, "Si_O_Si_bridges": 43, "oxygens_on_one_Si": 10, "O_O_bonds": 0}, "structure_from_the_learned_potentials": {"cell_angstrom": [10.5, 10.5, 28.0], "elements": "Si O O O O O O Si O Si O O Si O Si Si O O O O O O O Si O Si Si Si O Si O O Si O Si O O O Si Si O O O O O O Si Si O O O O O O Si Si O O O O O Si Si O O O O Si O Si O Si Hf O O Hf O O Hf Hf Hf O O Hf O O Hf O O O O O O Hf Hf O O Hf O O O O O O O O Hf O O Hf O O Hf Hf O O Hf O O O O O O Hf O Hf O O O Hf O O O Hf Hf Hf Hf O O O O O Hf Hf O O O Li Li O O O Ga O Ga Ga O Li Ga Li", "tags": "1110101010101110100110010101011000111110100101100001110011010011010000012111122211122211212122121112111211122212212212112221211112122121212122221111111111111111", "positions_angstrom": [[7.741, 5.372, 12.14], [1.07, 0.438, 13.968], [10.377, 3.191, 11.78], [4.388, 4.452, 6.184], [5.192, 8.786, 13.824], [7.135, 4.186, 6.117], [2.207, 1.869, 11.939], [8.097, 5.47, 6.492], [2.72, 4.158, 11.078], [2.338, 1.19, 5.928], [6.38, 1.38, 9.907], [5.652, 2.505, 7.561], [5.392, 7.322, 9.756], [6.943, 6.787, 9.893], [9.83, 3.318, 13.278], [0.326, 8.301, 8.553], [7.277, 9.103, 12.295], [5.387, 7.601, 8.161], [7.51, 8.94, 7.095], [5.169, 0.206, 12.022], [10.212, 8.651, 17.263], [2.685, 3.723, 7.896], [7.8, 0.941, 7.685], [0.732, 1.968, 11.155], [9.202, 10.196, 5.539], [5.947, 1.488, 11.445], [0.176, 9.542, 5.871], [5.65, 9.18, 12.308], [9.549, 5.746, 5.791], [3.384, 2.734, 11.133], [1.375, 6.607, 11.366], [5.148, 8.707, 5.899], [6.307, 1.23, 8.333], [0.181, 9.492, 7.485], [0.407, 10.098, 12.753], [4.274, 6.225, 10.012], [10.051, 8.182, 10.009], [5.165, 8.404, 10.959], [7.317, 5.349, 9.227], [5.132, 10.328, 6.156], [0.564, 3.814, 14.222], [1.743, 5.409, 5.956], [5.978, 4.854, 8.398], [5.112, 9.447, 16.622], [0.517, 6.892, 7.763], [3.49, 2.015, 9.667], [7.574, 1.644, 13.862], [0.481, 6.482, 6.189], [0.49, 7.967, 5.403], [2.345, 2.781, 5.47], [3.814, 0.568, 5.61], [8.513, 6.794, 12.328], [1.793, 8.474, 9.371], [8.61, 4.397, 13.19], [2.765, 4.144, 6.326], [6.256, 7.944, 6.831], [7.744, 4.64, 10.673], [9.177, 1.981, 13.926], [8.501, 5.274, 8.067], [4.9, 2.72, 11.718], [6.557, 0.323, 5.493], [7.849, 10.387, 6.424], [8.352, 8.227, 13.109], [1.44, 9.102, 11.994], [1.267, 0.123, 5.298], [0.936, 2.286, 9.591], [5.297, 0.058, 7.781], [2.272, 2.344, 8.641], [1.971, 1.234, 7.512], [5.749, 4.013, 7.007], [7.004, 6.656, 6.212], [1.07, 8.077, 10.788], [10.039, 2.245, 22.266], [2.228, 7.072, 18.975], [7.22, 0.68, 19.002], [7.452, 4.778, 15.125], [6.36, 2.26, 17.085], [3.641, 3.994, 22.693], [2.199, 7.492, 21.171], [4.79, 5.742, 22.259], [1.95, 2.06, 14.728], [7.53, 9.086, 16.917], [7.292, 5.913, 16.83], [10.037, 5.744, 22.275], [6.039, 5.743, 20.674], [6.081, 0.492, 22.64], [5.278, 2.384, 18.773], [1.851, 5.624, 16.546], [8.89, 7.495, 22.702], [1.13, 2.669, 16.463], [8.893, 0.501, 22.701], [4.63, 0.444, 18.586], [8.89, 3.993, 22.696], [4.788, 9.24, 22.265], [6.231, 5.754, 18.574], [0.789, 9.238, 20.69], [2.497, 8.938, 16.565], [8.334, 2.421, 17.94], [8.627, 3.484, 16.154], [0.832, 3.996, 22.639], [4.771, 4.29, 19.179], [6.388, 5.374, 13.07], [7.306, 1.691, 12.264], [3.317, 9.241, 20.877], [4.642, 6.494, 17.789], [10.074, 6.203, 17.649], [1.356, 7.525, 17.336], [8.568, 2.245, 20.877], [0.833, 0.494, 22.639], [7.454, 7.494, 21.168], [7.11, 0.376, 14.672], [3.641, 7.492, 22.692], [10.04, 9.244, 22.277], [3.235, 5.114, 18.087], [8.568, 9.246, 20.89], [3.313, 5.743, 20.876], [0.958, 2.193, 18.487], [0.796, 2.243, 20.684], [1.981, 3.911, 19.097], [5.357, 4.723, 15.42], [0.787, 5.747, 20.688], [3.32, 2.241, 20.883], [6.082, 3.999, 22.64], [4.908, 2.629, 15.659], [3.642, 0.49, 22.696], [6.236, 9.499, 18.406], [3.435, 1.096, 15.746], [9.784, 1.118, 18.274], [6.674, 2.877, 14.458], [7.455, 0.495, 21.173], [7.105, 7.57, 19.03], [8.566, 5.746, 20.887], [6.081, 7.489, 22.636], [10.455, 4.584, 16.435], [7.452, 3.996, 21.168], [8.723, 7.447, 16.618], [4.788, 2.242, 22.272], [7.272, 3.83, 19.021], [6.042, 2.249, 20.689], [3.367, 5.994, 13.101], [0.831, 7.495, 22.649], [6.042, 9.238, 20.683], [2.203, 3.992, 21.167], [2.204, 0.491, 21.169], [9.317, 5.882, 15.26], [9.707, 9.104, 13.226], [2.047, 0.54, 18.713], [10.3, 9.855, 18.784], [1.459, 5.534, 13.207], [7.82, 7.988, 14.651], [3.884, 3.215, 17.241], [10.437, 0.622, 11.56], [3.078, 5.915, 11.262], [9.943, 3.698, 18.277], [6.451, 9.287, 15.281], [3.323, 10.401, 17.326], [3.556, 3.234, 14.183], [3.822, 8.746, 15.204], [4.593, 4.909, 13.756], [10.084, 5.352, 19.304]]}, "structure_after_r2SCAN": {"cell_angstrom": [10.5, 10.5, 28.0], "elements": "Si O O O O O O Si O Si O O Si O Si Si O O O O O O O Si O Si Si Si O Si O O Si O Si O O O Si Si O O O O O O Si Si O O O O O O Si Si O O O O O Si Si O O O O Si O Si O Si Hf O O Hf O O Hf Hf Hf O O Hf O O Hf O O O O O O Hf Hf O O Hf O O O O O O O O Hf O O Hf O O Hf Hf O O Hf O O O O O O Hf O Hf O O O Hf O O O Hf Hf Hf Hf O O O O O Hf Hf O O O Li Li O O O Ga O Ga Ga O Li Ga Li", "tags": "1110101010101110100110010101011000111110100101100001110011010011010000012111122211122211212122121112111211122212212212112221211112122121212122221111111111111111", "positions_angstrom": [[7.737, 5.368, 12.066], [1.029, 0.417, 13.912], [10.328, 3.138, 11.697], [4.388, 4.452, 6.184], [5.179, 8.75, 13.754], [7.135, 4.186, 6.117], [2.18, 1.862, 11.939], [8.097, 5.47, 6.492], [2.72, 4.133, 11.073], [2.338, 1.19, 5.928], [6.377, 1.365, 9.892], [5.652, 2.505, 7.561], [5.338, 7.278, 9.739], [6.884, 6.739, 9.925], [9.817, 3.309, 13.199], [0.326, 8.301, 8.553], [7.234, 9.058, 12.182], [5.387, 7.601, 8.161], [7.51, 8.94, 7.095], [5.137, 0.173, 11.963], [10.248, 8.652, 17.088], [2.685, 3.723, 7.896], [7.8, 0.941, 7.685], [0.714, 1.931, 11.112], [9.202, 10.196, 5.539], [5.933, 1.455, 11.42], [0.176, 9.542, 5.871], [5.61, 9.144, 12.242], [9.549, 5.746, 5.791], [3.378, 2.713, 11.137], [1.324, 6.553, 11.328], [5.148, 8.707, 5.899], [6.307, 1.23, 8.333], [0.181, 9.492, 7.485], [0.381, 10.066, 12.708], [4.199, 6.193, 9.936], [10.03, 8.172, 9.992], [5.076, 8.359, 10.927], [7.315, 5.331, 9.22], [5.132, 10.328, 6.156], [0.57, 3.821, 14.096], [1.743, 5.409, 5.956], [5.978, 4.854, 8.398], [5.112, 9.422, 16.517], [0.517, 6.892, 7.763], [3.477, 1.994, 9.67], [7.579, 1.636, 13.783], [0.481, 6.482, 6.189], [0.49, 7.967, 5.403], [2.345, 2.781, 5.47], [3.814, 0.568, 5.61], [8.527, 6.779, 12.234], [1.782, 8.458, 9.38], [8.611, 4.396, 13.109], [2.765, 4.144, 6.326], [6.256, 7.944, 6.831], [7.762, 4.594, 10.625], [9.176, 1.968, 13.852], [8.501, 5.274, 8.067], [4.9, 2.69, 11.701], [6.557, 0.323, 5.493], [7.849, 10.387, 6.424], [8.318, 8.202, 13.009], [1.415, 9.031, 12.005], [1.267, 0.123, 5.298], [0.929, 2.286, 9.56], [5.297, 0.058, 7.781], [2.272, 2.344, 8.641], [1.971, 1.234, 7.512], [5.749, 4.013, 7.007], [7.004, 6.656, 6.212], [1.037, 8.036, 10.78], [10.088, 2.257, 22.095], [2.254, 7.125, 18.814], [7.27, 0.697, 18.835], [7.465, 4.788, 15.017], [6.395, 2.258, 16.924], [3.69, 4.005, 22.522], [2.248, 7.504, 21.0], [4.839, 5.754, 22.088], [1.972, 2.049, 14.583], [7.555, 9.109, 16.772], [7.326, 5.91, 16.704], [10.087, 5.756, 22.104], [6.088, 5.755, 20.503], [6.13, 0.504, 22.469], [5.319, 2.391, 18.616], [1.885, 5.623, 16.36], [8.939, 7.507, 22.53], [1.182, 2.696, 16.31], [8.942, 0.513, 22.53], [4.674, 0.454, 18.437], [8.94, 4.005, 22.525], [4.837, 9.251, 22.094], [6.253, 5.767, 18.419], [0.838, 9.249, 20.518], [2.506, 8.948, 16.404], [8.378, 2.425, 17.786], [8.662, 3.501, 16.012], [0.882, 4.008, 22.468], [4.811, 4.302, 19.003], [6.378, 5.388, 12.974], [7.318, 1.632, 12.189], [3.366, 9.253, 20.706], [4.665, 6.51, 17.636], [10.111, 6.208, 17.517], [1.392, 7.516, 17.169], [8.618, 2.257, 20.706], [0.882, 0.506, 22.468], [7.504, 7.506, 20.997], [7.031, 0.396, 14.589], [3.69, 7.504, 22.521], [10.089, 9.255, 22.105], [3.291, 5.08, 17.874], [8.617, 9.258, 20.719], [3.362, 5.754, 20.705], [1.005, 2.209, 18.32], [0.845, 2.255, 20.513], [2.029, 3.941, 18.922], [5.37, 4.704, 15.338], [0.836, 5.759, 20.516], [3.369, 2.253, 20.712], [6.131, 4.011, 22.469], [4.944, 2.58, 15.513], [3.691, 0.502, 22.525], [6.28, 9.516, 18.272], [3.465, 1.067, 15.564], [9.842, 1.129, 18.084], [6.694, 2.898, 14.322], [7.505, 0.507, 21.002], [7.17, 7.573, 18.858], [8.616, 5.757, 20.715], [6.13, 7.501, 22.464], [10.482, 4.601, 16.302], [7.502, 4.007, 20.996], [8.744, 7.458, 16.509], [4.837, 2.254, 22.101], [7.304, 3.83, 18.854], [6.091, 2.261, 20.518], [3.363, 6.022, 13.051], [0.881, 7.506, 22.478], [6.091, 9.25, 20.511], [2.252, 4.004, 20.996], [2.254, 0.503, 20.998], [9.343, 5.912, 15.133], [9.65, 9.105, 13.153], [2.09, 0.548, 18.535], [10.412, 9.886, 18.551], [1.455, 5.539, 13.212], [7.773, 7.95, 14.538], [3.913, 3.166, 17.09], [10.451, 0.561, 11.475], [3.04, 5.897, 11.225], [9.982, 3.698, 18.144], [6.443, 9.267, 15.179], [3.371, 10.388, 17.167], [3.567, 3.254, 14.07], [3.831, 8.682, 15.099], [4.587, 4.923, 13.69], [10.125, 5.354, 19.154]]}, "run_times": ["melt and quench of 2 cells with the learned potential PET-MAD, 64 runs (160 atoms): 3,092 to 6,317 s each on 4 vCPUs (AMD EPYC, Intel Xeon).", "r²SCAN relaxation, 128 runs (160 atoms): 94 to 675 s each on 16 vCPUs (AMD EPYC, Intel Xeon).", "HSE06 single point, 4 runs (160 atoms): 408 to 799 s each on 16 vCPUs (AMD EPYC, Intel Xeon)."]}